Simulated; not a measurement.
{"formula": "Sc3AlGe2", "space_group": "Immm", "property": "orbital make-up of the electronic states", "method": {"name": "r²SCAN, with Löwdin's projections of the states", "program": "our DFT code", "known_error": "In our tests on 61 crystals, our DFT code and VASP agreed within 0.05 eV on a centre and 1 point on a share nine times in ten, but another choice of orbitals often changes a share by 10 to 60% of itself, and typically moves a centre by 0.1 eV, or by 0.3 for an early metal's d and 0.7 for a metal's p."}, "notes": ["Our DFT code projects the states on free atoms' orbitals, made orthogonal by Löwdin's method, and our own script averages over energy, so counts and shares are approximate.", "A shell's centre is the mean energy of the middle 80% of its filled states, over all its element's atoms, and its marks are the means around their 10% and 90% points. Its count includes its share of the bonds, so a formally empty shell has one too.", "Energies are from the Fermi level, and states are counted down to −17 eV. A shell may have gaps between its marks, so its centre is a mean and needn't be a level. Weight in a distant band can pull a mark far out, and the centre too.", "Densities of states are of both spins, and are converged to about 5%, except beside narrow peaks and in dips. Those at the Fermi level are averaged over about 0.1 eV, so beside a steep edge they take in its tail.", "The rest of the states lies in shells that aren't named, such as most elements' outer s, or in no orbital, as between the atoms. Most metals' empty p shells aren't projected on, so their neighbours' counts and shares take in part of that weight.", "The d shell of Sc is wide enough to take in part of the neighbours' states, so its weight in the filled states and at the Fermi level can be too high."], "structure": {"cell": {"a": 3.919, "b": 4.084, "c": 14.422}, "sites": [["Sc", "2a", 0, 0, 0], ["Sc", "4j", 0.5, 0, 0.1735], ["Al", "2c", 0.5, 0.5, 0], ["Ge", "4j", 0.5, 0, 0.3651]], "relaxed_in": "r²SCAN", "starting_structure": "a calculated one from the Alexandria database"}, "values": {"filled_shells": {"Sc 3d": {"electrons_per_atom": 1.9, "centre_eV": -1.85, "lower_mark_eV": -5.7, "upper_mark_eV": -0.2}, "Al 3p": {"electrons_per_atom": 2.3, "centre_eV": -3.49, "lower_mark_eV": -9.2, "upper_mark_eV": -1.1}, "Ge 4s": {"electrons_per_atom": 1.4, "centre_eV": -8.81, "lower_mark_eV": -10.0, "upper_mark_eV": -5.2}, "Ge 4p": {"electrons_per_atom": 3.3, "centre_eV": -2.67, "lower_mark_eV": -5.1, "upper_mark_eV": -1.2}}, "states_at_the_fermi_level_per_eV_per_atom": 0.57, "mean_states_per_eV_per_atom_in_ranges_from_the_fermi_level": {"−1.5 to 0 eV": 0.5, "−0.3 to 0 eV": 0.56, "0 to 0.3 eV": 0.55, "0 to 1.5 eV": 0.68}, "shares_at_the_fermi_level_percent": {"Sc 3d": 81, "Ge 4p": 6, "Al 3p": 5, "the rest": 8}, "states_at_the_fermi_level_per_eV_per_atom_of_its_element": {"Sc 3d": 0.92, "Al 3p": 0.16, "Ge 4s": 0.005, "Ge 4p": 0.11}}, "ground_state": {"method": "r²SCAN", "program": "our DFT code", "energy_above_hull_meV_per_atom": 38, "magnetic_order": "none"}, "notes_on_the_results": {"notes": ["Within 1.5 eV of the Fermi level the density of states, per eV and atom and averaged over about 0.1 eV, is highest (1.03) at +1.35 eV. Within 1.5 eV of the Fermi level it is lowest (0.20) at −0.45 eV."]}, "run_times": {"this_property": ["Our DFT code, r²SCAN single point with density of states (6 atoms, 9×9×9 k-mesh, 17×17×17 k-mesh for the density of states): 20 s on 16 vCPUs (AMD EPYC)."]}}